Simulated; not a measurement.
{"formula": "InTe", "space_group": "Fm-3m", "property": "surface energy and work function", "of": {"face": "(1 0 0)", "termination": "InTe, with InTe at 3.09 Å beneath it as cut"}, "method": {"name": "r²SCAN+rVV10 on a slab", "program": "dft", "known_error": "In our r²SCAN tests, work functions were 0.2 eV too low on average and up to 0.7 (37 faces of 16 crystals), and five elements' mean surface energies within 21% of measurement; compounds' are untested."}, "notes": ["The surface stress is rough: in our test on one face of a metal, it went from 0.8 to 1.9 N/m with the mesh and the thickness.", "The cut breaks 10.4 In–Te (3.10 Å) bonds per nm², for the two new faces together.", "The slab is bare and stoichiometric. A learned potential (PET-OMat) chose its cut and starting positions, from which r²SCAN+rVV10 relaxed it. A reconstruction may have been missed, and no other thickness was tried.", "The values leave out spin–orbit coupling.", "The remaining notes are on the crystal's structure and ground state.", "The measured crystal that matches it was made under high pressure, and may be only metastable at normal pressure.", "A real form can lie above another if it is made at high pressure or temperature. DFT can also misrank two forms, as r²SCAN puts rutile above anatase, and hcp Co above bcc."], "caution": "Some of these results are doubtful; see the notes after them.", "structure": {"cell": {"a": 6.19}, "sites": [["In", "4a", 0, 0, 0], ["Te", "4b", 0.5, 0.5, 0.5]], "relaxed_in": "r²SCAN+rVV10", "starting_structure": "a measured one from the Crystallography Open Database", "slab": {"atoms": 10, "thickness_A": 15.5, "surface_cell": {"a": 4.38, "b": 4.38, "gamma": 90.0}}}, "values": {"surface_energy_J_per_m2": 0.37, "work_function_eV": 4.45, "tensile_surface_stress_averaged_over_directions_N_per_m": 1.7, "outer_atoms_move_out_from_slab_middle_A": {"In": -0.01, "Te": 0.25}}, "ground_state": {"method": "r²SCAN+rVV10", "program": "dft", "energy_above_hull_meV_per_atom": 48, "magnetic_order": "none"}, "notes_on_the_results": {"notes": ["The atoms of so soft a crystal can stay where the learned potential left them, with forces under the limit, so the outer atoms' moves are unsure.", "The remaining notes are on the crystal's structure and ground state.", "The crystal lies 48 meV per atom above another structure of this formula, one built by analogy with a form of InSe, in space group R3m."]}, "run_times": {"this_property": ["The learned potential PET-OMat, first guess at the structure, which DFT may not use (2 atoms): 9 s on 4 vCPUs (Intel Xeon).", "The learned potential PET-OMat, screening and relaxations of candidate slabs, 3 runs (at most 112 atoms): from 26 s (1 face) to 2.3 min (8 faces) on 16 vCPUs (AMD EPYC), summing to 3.2 min.", "r²SCAN+rVV10 relaxation in a fixed cell, 5 runs (cell with vacuum): from 28 s (10 atoms, 81 k-points, 3 steps) to 3.5 min (28 atoms, 30 k-points, 4 steps) on 16 vCPUs, summing to 7.1 min.", "r²SCAN+rVV10 single point, 7 runs: from 20 s (2 atoms, 3,211 k-points) to 52 s (4 atoms, 1,976 k-points) on 4 vCPUs (AMD EPYC), summing to 3.4 min.", "r²SCAN+rVV10 single point, 3 runs (cell with vacuum): from 14 s (14 atoms, 117 k-points) to 1.9 min (28 atoms, 63 k-points) on 16 vCPUs (AMD EPYC), summing to 2.8 min.", "Together these used 3.7 vCPU-hours.", "These runs were for 5 cuts of its faces together."]}}